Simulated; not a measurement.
{"formula": "CaYBiSe4", "space_group": "P2/m", "property": "electronic permittivity and Born charges", "method": {"name": "HSE06 perturbation theory, with the ions held, on the structure from r²SCAN+rVV10", "program": "dft", "known_error": "In our tests of HSE06 on 19 crystals without moments, the electronic permittivity was typically 2% from the measured one, and at worst 35% too low."}, "notes": ["The indices and the reflectance, at normal incidence, hold well below the gap and above the vibrations, and the polarisability is by Clausius and Mossotti's relation. A single permittivity is a mean over directions, and the single index and the reflectance follow from the mean electronic permittivity. The principal indices are listed lowest first, and the birefringence is their spread.", "Tensors have x along a and y in the plane of a and b, and a Born tensor is that of the atom at its site's listed position, with a row for each direction of the field. An element's sites are numbered in the structure's order.", "The structure's stability wasn't tested in HSE06.", "The values leave out spin–orbit coupling."], "caution": "Some of these results are doubtful; see the notes after them.", "values": {"electronic_permittivity": 7.14, "refractive_index": 2.67, "principal_refractive_indices": [2.397, 2.732, 2.866], "birefringence": 0.469, "reflectance_below_the_gap": 0.207, "electronic_polarisability_Å3_per_formula_unit": 31.8, "electronic_permittivity_tensor": [[7.46, 0, -0.07], [0, 8.22, 0], [-0.07, 0, 5.75]], "born_charges_e": [{"site": "Ca", "mean": 2.48, "tensor": [[1.72, 0, -0.23], [0, 2.2, 0], [-0.23, 0, 3.53]]}, {"site": "Y", "mean": 3.58, "tensor": [[5.21, 0, 0.06], [0, 3.73, 0], [0.3, 0, 1.79]]}, {"site": "Bi", "mean": 4.31, "tensor": [[4.2, 0, -0.17], [0, 6.42, 0], [-0.29, 0, 2.31]]}, {"site": "Se1", "mean": -2.69, "tensor": [[-2.93, 0, 0.46], [0, -3.4, 0], [0.32, 0, -1.75]]}, {"site": "Se2", "mean": -2.49, "tensor": [[-2.64, 0, -0.29], [0, -2.78, 0], [-0.21, 0, -2.07]]}]}, "structure": {"cell": {"a": 7.087, "b": 4.145, "c": 7.121, "beta": 108.45}, "sites": [["Ca", "1a", 0, 0, 0], ["Y", "1g", 0.5, 0, 0.5], ["Bi", "1f", 0, 0.5, 0.5], ["Se", "2m", 0.2541, 0, 0.7457], ["Se", "2n", 0.262, 0.5, 0.2529]], "relaxed_in": "r²SCAN+rVV10", "starting_structure": "a calculated one, made by putting other elements into a structure from the Materials Project or the Crystallography Open Database and relaxing it with the learned potential PET-OMat"}, "ground_state": {"method": "r²SCAN+rVV10", "program": "dft", "energy_above_hull_meV_per_atom": 26, "magnetic_order": "none"}, "notes_on_the_results": {"notes": ["Those differ slightly, which adds to the error of any difference between the runs, and can by itself fail a check.", "The field's k-mesh was a little too coarse. So HSE06's response is corrected by two thirds of the change that r²SCAN shows from that mesh to a converged one, since HSE06's electronic permittivity changed by about that share in our tests. Uncorrected, the mean electronic permittivity is 6.97.", "Where the gap without exact exchange is narrow or closed, as it is here, HSE06's electronic permittivity can be far off. In our test on PbS, as HSE06 relaxed it, it was 24% too low.", "The remaining notes are on the crystal's structure and ground state.", "Spin–orbit coupling narrows the gap in r²SCAN+rVV10 little, if at all. In our tests on such compounds of Pb, Bi or Po, that gap was typically 20 to 30% narrower than HSE06's, which may itself be too wide."]}, "run_times": {"this_property": ["HSE06 single point (7 atoms, 32 k-points): 21 s on 16 vCPUs (Intel Xeon).", "HSE06 DFPT permittivity and Born charges with their ground state (7 atoms, 32 k-points): 11 min on 16 vCPUs (Intel Xeon).", "r²SCAN DFPT permittivity and Born charges with their ground state (7 atoms, 32 k-points): 3.0 min on 4 vCPUs (Intel Xeon).", "r²SCAN DFPT permittivity and Born charges with their ground state (7 atoms, 80 k-points, further k-points of its own for the field's response): 40 s on 16 vCPUs (AMD EPYC).", "Together these used 3.4 vCPU-hours."]}}